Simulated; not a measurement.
{"formula": "BaNiO2", "space_group": "Cmcm", "property": "point defect", "of": {"defect": "Ni vacancy"}, "method": {"name": "r²SCAN supercell at one k-point, searched from several starting structures in PBEsol, corrected for its size, and set against HSE06's band edges", "program": "VASP 6.6.1, with our DFT code for the band edges and the permittivity, and pydefect 0.10.1 for the correction", "known_error": "This sort of defect wasn't checked systematically, but donors' levels deeper than 0.1 eV were 0.4 eV from measured ones on average, and anion vacancies' 0.6 eV, and localised holes were up to 0.8 eV too deep; formation energies were 0.5 eV off for Schottky and Frenkel pairs, nearly all in halides, and a like calculation of neutral oxygen vacancies was 0.8 eV off."}, "notes": ["Charges from +2 to −2 were calculated, in a supercell of 48 atoms whose images lie 9.5 Å apart. There, at one mean-value k-point, away from Γ, VASP relaxed 20 defect structures with PBEsol, and then, with r²SCAN, the best at each charge that the defect held. A relaxation stops, often at its first step in the second functional, once it is predicted to gain under 4 meV more in the first or 8 meV in the second, and that gain is counted. One that runs out of steps may have up to 50 meV left. The size correction (after Kumagai and Oba) uses a static permittivity of 11 to 74 by axis.", "At a charge of 0 or above, the vacancy's holes can bond the anions around it in many ways. So further starting structures brought those anions together, or moved one towards the empty site. The most promising new structures, if any, were also relaxed in r²SCAN, and count where it finds them clearly lower. A still lower one isn't ruled out."], "caution": "Some of these results are doubtful; see the notes after them.", "structure": {"cell": {"a": 5.707, "b": 9.254, "c": 4.75}, "sites": [["Ba", "4c", 0, 0.3449, 0.25], ["Ni", "4a", 0, 0, 0], ["O", "8g", 0.2192, 0.0795, 0.25]], "relaxed_in": "r²SCAN", "starting_structure": "a calculated one from the Materials Project"}, "values": {"host_band_gap_eV": 2.68, "stable_charges": [0, -1, -2], "further_charges_may_be_stable": true, "transition_levels": [{"charges": "0/-1", "above_valence_band_eV": null, "below_conduction_band_eV": null}, {"charges": "-1/-2", "above_valence_band_eV": 0.47, "below_conduction_band_eV": 2.21, "kind": "hole localised at the defect"}], "formation_energy_with_fermi_level_at_valence_band_top_eV": {"0": null, "-1": 2.19, "-2": 2.66}, "formation_energy_with_fermi_level_in_mid_gap_eV": -0.02, "growth_for_these_energies": {"favours_the_defect": "most", "chemical_potentials_from_elements_at_0_K_eV": {"Ni": -1.19}, "in_equilibrium_with": ["solid BaO from the Materials Project", "solid BaNiO₃ from the Materials Project"]}, "opposite_growth": {"chemical_potentials_from_elements_at_0_K_eV": {"Ni": 0.0}, "in_equilibrium_with": ["elemental Ni"], "adds_to_formation_energy_eV": 1.19}, "unpaired_electrons": {"-1": 1, "-2": 0}, "capture_of_a_carrier": {"charge_before": -1, "captures": "electron", "zero_phonon_line_eV": 2.21, "relaxation_energy_eV": 0.43, "mean_phonon_energy_meV": 43, "huang_rhys_factor": 10.0, "classical_barrier_to_nonradiative_capture_eV": 1.82, "emission_peak_if_radiative_eV": 1.78, "emission_width_at_300_K_eV": 0.39}}, "ground_state": {"method": "r²SCAN", "program": "our DFT code", "energy_above_hull_meV_per_atom": 0, "magnetic_order": "none"}, "notes_on_the_results": {"notes": ["Aligned by the mean electrostatic potential, HSE06's valence-band top lies 1.36 eV below r²SCAN's, and its conduction-band bottom 0.50 eV above r²SCAN's, whose gap is 0.82 eV with the supercell's settings. Unless it is said below, a deep level stays put while those edges move, so its depth changes by that edge's shift.", "The level (0/−1) isn't given: a further hole may well be held like the one before it, but this method can't show how deeply. At the level (−1/−2) the hole is localised on and around one Ni (one with 4 O neighbours). Its energy is taken from the orbital that it empties, in the distorted cell with that orbital filled, since r²SCAN would spread it out, and moves with the valence-band top from r²SCAN to HSE06. It isn't known whether the defect can turn positive.", "At a charge of −2, its 4 nearest O (at first 1.88 Å away) move about 0.3 Å outwards. At a charge of −1 the defect has the localised hole. 34% of its orbital is on one Ni, with 54% in all on two more Ni nearby. The first Ni's 4 bonds to O, of 1.89 Å, shorten by 0.02 Å.", "At a charge of −1 the defect can capture an electron from the conduction-band bottom, which frees 2.21 eV. The atoms then move, by 1.9 amu^½ Å in mass-weighted distance, and give 0.43 eV to phonons, so the emission peaks at 1.78 eV. Of that relaxation, 0.25 eV is the correction for the cell's size, mostly for the ions' polarisation beyond it. The motion and its forces are only those within the cell. By the forces that set off that motion, the phonons' mean energy is 43 meV, and so the Huang–Rhys factor is 10. That makes the band 0.32 eV wide at half its height in the cold, and 0.39 eV at 300 K. The two states' parabolas cross 1.8 eV up, which is the classical barrier to capture without light. Any error in HSE06's gap passes into these energies. Stiff modes rule the phonons' mean energy, so the Huang–Rhys factor is a lower bound. The electron is taken from its band's edge, though by this method it first traps itself in this crystal, by perhaps 0.61 eV, which would lower the zero-phonon line by as much. In our tests in GaN, this method's emission peaks were 0.15 to 0.9 eV too low.", "Whether the perfect crystal traps a hole as deeply isn't known.", "These numbers aren't settled, and are only for information. With the Fermi level at the valence-band top, the formation energy came out at 2.16 eV or less at a charge of 0. A bound isn't a run's energy, but that of the next charge with a weakly bound carrier added.", "With the Fermi level at the valence-band top, the formation energy is 4.04 eV at a charge of +2 and 5.61 eV at +1. By these runs those charges are never stable, and in a larger cell the defect may not keep them.", "O₂ is taken as no richer than at 1000 K and 1 bar, and all else is at 0 K. With the Fermi level less than 1.35 eV below the conduction-band bottom its energy is below zero, so it would form until it had pushed the Fermi level back.", "The host's Ni may turn high-spin beside a defect, which wasn't sought, so lower states may have been missed. In such a compound of Ni, HSE06's gap may be too wide as well as too narrow, and the levels' depths err with it. The edges' error also passes into the formation energies of charged states, and of those with a shallow or localised carrier.", "The remaining notes are on the crystal's structure and ground state.", "At its size, the gap in r²SCAN is typically 20 to 40% too narrow, by our tests, and can be under half the real one."]}, "run_times": {"this_property": ["Our DFT code, r²SCAN single point (8 atoms, 72 k-points): 6 s on 4 vCPUs (AMD EPYC).", "Our DFT code, HSE06 single point with band energies (8 atoms, 126 k-points, bands at 5 k-points): 72 s on 16 vCPUs (AMD EPYC).", "Our DFT code, r²SCAN single point with band energies (8 atoms, 180 k-points, bands at 4 k-points): 7 s on 4 vCPUs (AMD EPYC).", "Our DFT code, r²SCAN DFPT Γ-point phonons, permittivity and Born charges with their ground state (8 atoms, 216 k-points, further k-points of its own for the field's response): 41 s on 16 vCPUs (AMD EPYC).", "Our DFT code, r²SCAN DFPT Γ-point phonons with their ground state (8 atoms, 756 k-points): 35 s on 16 vCPUs (AMD EPYC).", "pydefect, finite-size charge corrections, 24 runs: 2 to 6 s each on 4 vCPUs, summing to 72 s.", "Its runs, timed or not, include those on the perfect crystal, and any on an element, but not those behind its hull of competing phases."]}}